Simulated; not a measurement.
{"title": "HBr turning SbH₂ into SbH₃, on bare GaSb(110) (after 2 HBr)", "sort": "an anion's removal by an acid", "process": "chemical etching, by neutral molecules or atoms in a vacuum, with no ions, light or solvent", "equation": "*Ga + *SbH₂ + HBr(g) → *Ga–Br + SbH₃(g)", "notation": "A star marks an atom that is bound to the rest of the solid, a dot a dangling bond, and (g) one molecule or atom in the gas. A cation is written with every halogen that touches it, shared ones included, and without its other anions, so that isn't its valence.", "surface": "bare GaSb(110). The surface had already been through *Ga + *Sb + HBr(g) → *Ga–Br + *Sb–H. Then came *Ga + *SbH + HBr(g) → *Ga–Br + *SbH–H. Each earlier step gave the lowest such product that a search found, whatever its barrier.", "molecules": ["HBr, hydrogen bromide"], "series": [{"series": "A molecule parts over two of the surface's atoms (the etchant: HX; the proton's relay: none; the surface: bare GaSb(110); the earlier steps: 2 × HX on one Sb; the atoms to which its halves are drawn: Ga and SbH₂)", "what_changes": "the halogen X", "here": "Br"}], "method": {"slab": "The slab was cut from the bulk crystal, with 5 atomic layers and a bare, relaxed back. The lowest 2 are held. For this record DFT relaxed all but the 24 held atoms of the slab's 64 (Ga₃₀Sb₃₀H₂Br₂), in a periodic cell of 12.95 by 12.21 Å at 90° (1.58 nm²) that is 27.5 Å high. The cell's sides and the held atoms' places were set beforehand, with our DFT code, another plane-wave PAW code.", "dft": "Plane-wave PAW DFT in VASP 6.6.1, with a cutoff of 500 eV, a 2×2 mesh of k-points shifted from Γ by 0.5 and 0.5 of a step, Gaussian smearing of 0.01 eV and a dipole correction. Each gas is one molecule in a box, at the same cutoff. The PAW datasets are VASP's Br_GW, Ga_d, H_GW and Sb_GW, whose projectors are applied in real space on slabs. Structures were converged on r²SCAN+rVV10's own forces, to 0.045 eV/Å unless a doubt says otherwise, by our optimiser, in which a learned potential only chooses the next point. Each energy is then a single point from a fresh start, with its total moment held at a whole number. Where a closed shell on a slab had orbitals that polarise easily, or a narrow gap, a start with opposed moments was tried too, and a triplet if that won, if the gap was narrow or, in r²SCAN+rVV10, if one atom had filled and empty levels close together. A molecule with a small gap was tried at other total moments. Other methods began from r²SCAN+rVV10's moments, and on a slab kept an open shell's total. The lowest state is given, and that search can miss a lower one. The values in HSE06-D3(BJ), rev-vdW-DF2 and RPBE are such single points on r²SCAN+rVV10's structures, and not those methods' own minima or saddles. RPBE has no dispersion term, so can put a state that dispersion binds, as it does a large adsorbed molecule, far too high. Short launches in RPBE start each run, seed its spins, and print the charges of r²SCAN+rVV10's orbitals, which they then hold still. Their energies and forces, of which VASP can warn, aren't used. HSE06's exact exchange is on VASP's coarser grid (PRECFOCK = Fast), which by an estimate puts about 1% of such cases off by 0.02 to 0.05 eV, or over 10% of a small value.", "search": "Paths were searched with the potential PET-MAD (PET-MAD-S 1.6, learned from r²SCAN without spin), with D3(BJ) added. From 3 choices of reacting atoms it relaxed 118 poses with the bonds half made, tried to climb from 15 of them to saddles, and drove the bonds from 10 other starts, and found 7 paths, repeats included. The choices were of these sorts: over two bonded atoms; over two atoms that aren't bonded. 6 of the lowest paths were then tried in DFT. The record gives one that runs downhill from the gas if there is one, and otherwise the lowest, preferring those without side reactions. Each saddle has a negative curvature in DFT, and was followed down on both sides. A lower path, or another reaction altogether, may exist. Any barrier between the gas and the path's start wasn't searched for in DFT. Beside those counts, a second search from 28 new starts, with another learned potential, offered DFT two further paths. The lowest product was also sought by a second search, from new starts.", "zero_point_terms": "They are harmonic, from the vibrations of 13 atoms at and around the reacting bonds, with all the others held. DFT's are from central differences of 0.03 Å, which soften the turning of an X–H, so that a free H₂'s or HF's reads up to about 200i cm⁻¹. "}, "known_errors": ["This sort of step hasn't been checked against measurements. Where 17 saddles from the same search were set against experiments, mostly for small molecules on silicon and metals, r²SCAN+rVV10's energy from the gas was off by 0.38 eV on average (70% of their mean size), and too low in 16. These checks, and any counts of repeated searches, are from calculations in our DFT code, another code. The quickest 26 of 28 steps that were searched afresh in both codes had the same sort of outcome, though in one a search found only a part of the path. Their r²SCAN+rVV10 barriers and other energies differed by a mean 0.018 eV (under 2%), and by at most 0.05 eV but for two reaction energies (0.13 and 0.28 eV), whose searches probably found different products. The other 2 weren't compared.", "In a random 44 steps with a whole barrier, a harder search from another seed moved that by a mean 0.04 eV (3%), and lowered no highest saddle by over 0.05 eV, but in two it found only a barrier 0.3 or 0.5 eV (5 or 48%) higher. Of eight with a partial or stray path, it lowered one by 1.05 eV (75% of those barriers' mean). Of 11 with no barrier, it gave a saddle in one. ", "Energies are electronic ones, extrapolated to no smearing, with no zero-point, thermal or entropy terms and no spin–orbit coupling. They hold for this slab and coverage, and the slab's size wasn't varied for this case.", "A surface that earlier steps prepared may not be in its lowest form. "], "doubts": ["Some of these results are doubtful; see the notes after them."], "reacting_bonds": {"mechanism_searched": "The molecule's Br goes to Ga. Its H goes to SbH₂, which leaves as SbH₃.", "site_and_mechanism": "over two bonded atoms", "bonds_to_form": ["Ga49–Br65", "Sb55–H66"], "bonds_to_break": ["Br65–H66"], "bonds_free_to_break_or_stay": ["Sb55–Ga40", "Sb55–Ga49"]}, "outcome": "One saddle was found on the path. The step's largest rise is from the adsorbed complex to the products apart.", "values": [{"quantity": "barrier, for a later part of the step", "definition": "The energy of the saddle less that of the adsorbed complex. The path itself starts 0.12 eV above the latter, and no barrier between those two was calculated.", "eV": {"r²SCAN+rVV10": 0.64, "HSE06-D3(BJ)": 0.72, "rev-vdW-DF2": 0.55, "RPBE": 0.65}, "agreement": "The slab's 3 methods with dispersion span 0.17 eV, or 27% of r²SCAN+rVV10's value.", "zero_point_term_to_add_eV": {"r²SCAN+rVV10": -0.05}}, {"quantity": "saddle's energy from the gas, for a later part of the step", "definition": "The energy of the saddle less that of the reactants apart. It's negative where the saddle lies below the gas's level.", "eV": {"r²SCAN+rVV10": 0.11, "HSE06-D3(BJ)": 0.1, "rev-vdW-DF2": 0.05, "RPBE": 0.62}, "agreement": "The slab's 3 methods with dispersion agree on the sign, and span 0.06 eV, or 55% of r²SCAN+rVV10's value. RPBE, without dispersion, has the same sign as r²SCAN+rVV10.", "zero_point_term_to_add_eV": {"r²SCAN+rVV10": -0.05}}, {"quantity": "reverse barrier, for a part of the step", "definition": "The energy of the saddle less that of the path's end.", "eV": {"r²SCAN+rVV10": 0.31, "HSE06-D3(BJ)": 0.33, "rev-vdW-DF2": 0.26, "RPBE": 0.28}, "agreement": "The slab's 3 methods with dispersion span 0.07 eV, or 23% of r²SCAN+rVV10's value.", "zero_point_term_to_add_eV": {"r²SCAN+rVV10": -0.08}}, {"quantity": "largest rise", "definition": "Each method's own largest rise from one state to a later one, between the reactants and the products, among the states that it calculated. In r²SCAN+rVV10 it's from the adsorbed complex to the products apart. In r²SCAN+rVV10 its surface after the step lies 1.00 eV above the lowest product found, so a better way to the gas may need up to that much less.", "eV": {"r²SCAN+rVV10": 1.1, "HSE06-D3(BJ)": 1.5, "rev-vdW-DF2": 0.92, "RPBE": 0.65}, "agreement": "The slab's 3 methods with dispersion span 0.58 eV, or 53% of r²SCAN+rVV10's value.", "zero_point_term_to_add_eV": {"r²SCAN+rVV10": 0.0}}, {"quantity": "adsorption energy", "definition": "The energy of the adsorbed complex less that of the reactants apart. It's negative where the gas binds, before it reacts. Only places near the reacting sites were searched.", "eV": {"r²SCAN+rVV10": -0.53, "HSE06-D3(BJ)": -0.61, "rev-vdW-DF2": -0.5, "RPBE": -0.03}, "agreement": "The slab's 3 methods with dispersion agree on the sign, and span 0.11 eV, or 21% of r²SCAN+rVV10's value.", "zero_point_term_to_add_eV": {"r²SCAN+rVV10": 0.0}}, {"quantity": "reaction energy", "definition": "The energy of the products apart less that of the reactants apart. It's negative where the step releases energy. The surface after was relaxed from this path's end, and may not be in its lowest form.", "eV": {"r²SCAN+rVV10": 0.57, "HSE06-D3(BJ)": 0.89, "rev-vdW-DF2": 0.42, "RPBE": 0.04}, "agreement": "The slab's 3 methods with dispersion agree on the sign, and span 0.47 eV, or 82% of r²SCAN+rVV10's value. RPBE, without dispersion, has the same sign as r²SCAN+rVV10.", "zero_point_term_to_add_eV": {"r²SCAN+rVV10": 0.0}}, {"quantity": "reaction energy to the lowest product found", "definition": "The same equation's energy, to the lowest product of a separate search over sites and conformers, which a learned potential proposed and DFT relaxed. No path to that product was calculated. This case's series take this value. Its route or site: over two bonded atoms. In it Ga40 is bonded to Br65, Sb34, Sb46 and Sb44; Ga49 is bonded to Br61, Sb59, Sb43 and Br65; Br65 is bonded to Ga40, Ga51 and Ga49.", "eV": {"r²SCAN+rVV10": -0.43, "HSE06-D3(BJ)": -0.19, "rev-vdW-DF2": -0.49, "RPBE": -0.68}, "agreement": "The slab's 3 methods with dispersion agree on the sign, and span 0.30 eV, or 70% of r²SCAN+rVV10's value. RPBE, without dispersion, has the same sign as r²SCAN+rVV10."}, {"quantity": "reaction energy before anything leaves", "definition": "The energy of the path's end less that of the reactants apart.", "eV": {"r²SCAN+rVV10": -0.19, "HSE06-D3(BJ)": -0.23, "rev-vdW-DF2": -0.21, "RPBE": 0.34}, "agreement": "The slab's 3 methods with dispersion agree on the sign, and span 0.04 eV, or 21% of r²SCAN+rVV10's value. RPBE, without dispersion, has the opposite sign to r²SCAN+rVV10.", "zero_point_term_to_add_eV": {"r²SCAN+rVV10": 0.03}}, {"quantity": "desorption energy of what leaves", "definition": "The energy of the products apart less that of the path's end. It includes the surface's relaxation afterwards, and no barrier to it was searched for. In r²SCAN+rVV10 its surface after the step lies 1.00 eV above the lowest product found, so a better way to the gas may need up to that much less.", "eV": {"r²SCAN+rVV10": 0.76, "HSE06-D3(BJ)": 1.12, "rev-vdW-DF2": 0.63, "RPBE": -0.3}, "agreement": "The slab's 3 methods with dispersion agree on the sign, and span 0.49 eV, or 64% of r²SCAN+rVV10's value. RPBE, without dispersion, has the opposite sign to r²SCAN+rVV10.", "zero_point_term_to_add_eV": {"r²SCAN+rVV10": -0.03}}], "states": {"about": "All of these are r²SCAN+rVV10's, unless a key names another method. An atom's number is its place in the cell, and a bonded neighbour is any atom within about 1.3 times the sum of the covalent radii, which at a saddle can be a mere contact. Energies count from the surface before the step, with any arriving gas far away. An imaginary wavenumber is from DFT's curvature along a direction that the optimiser's model gave, so its size is roughly a lower limit. Stiff vibrations are the harmonic ones above 1300 cm⁻¹, of the atoms around the reacting bonds alone. A slab's gap and edges are those of the whole thin slab at its k-points, surface states and underside included, so they aren't the material's own. Those points omit Γ, so they can overstate even the slab's gap, and serve only to compare states. Where a molecule has no bound empty level, its LUMO is a state of its box. The dipole is the whole cell's, and is positive where its positive end is on top. Bader's charges are from VASP's smooth valence density, in basins that critic2 found, and in tests lay up to 0.23 e from those of our DFT code (about 6% of Si's, and 10% of H's). ", "in_order": [{"state": "the surface before the step", "is": "a minimum", "lengths_Å": {"Sb55–Ga40": 2.66, "Sb55–Ga49": 2.73}, "stiff_vibrations_per_cm": [1737, 1962], "bonded_neighbours_Å": {"Ga40": "Sb46 2.62, Sb44 2.63, Sb34 2.65, Sb55 2.66", "Ga49": "Br61 2.34, Sb59 2.62, Sb43 2.63, Sb55 2.73", "Sb55": "H62 1.71, H64 1.75, Ga40 2.66, Ga49 2.73"}, "bader_charges_e": {"Ga40": 0.33, "Ga49": 0.61, "Sb55": 0.44}, "gap_eV": {"r²SCAN+rVV10": 1.31, "HSE06-D3(BJ)": 1.64}, "band_edges_from_the_vacuum_eV": {"r²SCAN+rVV10": {"highest_filled": -5.47, "lowest_empty": -4.16}, "HSE06-D3(BJ)": {"highest_filled": -5.62, "lowest_empty": -3.98}}, "dipole_e_Å": -0.33}, {"state": "the arriving gas", "is": "a molecule of HBr", "lengths_Å": {"Br65–H66": 1.42}, "stiff_vibrations_per_cm": [2650], "bonded_neighbours_Å": {"Br65": "H66 1.42", "H66": "Br65 1.42"}, "bader_charges_e": {"Br65": -0.13, "H66": 0.13}, "homo_lumo_gap_eV": {"r²SCAN+rVV10": 6.77, "HSE06-D3(BJ)": 7.31}}, {"state": "the adsorbed complex", "is": "a minimum off the path, the lowest that was found with the gas whole, which may lie at another site", "energy_eV": -0.53, "lengths_Å": {"Br65–H66": 1.54, "Br65–Ga52": 2.79, "H66–Sb57": 2.25}, "stiff_vibrations_per_cm": [1361, 1721, 1974], "bonded_neighbours_Å": {"Ga52": "Sb46 2.63, Sb58 2.65, Sb56 2.66, Br65 2.79", "Sb57": "Ga51 2.60, Ga53 2.64, Ga42 2.66", "Br65": "H66 1.54, Ga52 2.79", "H66": "Br65 1.54"}, "bader_charges_e": {"Ga52": 0.4, "Sb57": -0.27, "Br65": -0.28, "H66": 0.16, "sum over the atoms from the gas": -0.13}, "gap_eV": {"r²SCAN+rVV10": 1.3, "HSE06-D3(BJ)": 1.64}, "dipole_e_Å": -0.32, "other_bonds_since_the_reactants": "Ga52–Br65 formed"}, {"state": "the path's start", "is": "a minimum", "energy_eV": -0.41, "lengths_Å": {"Ga49–Br65": 2.67, "Sb55–H66": 3.61, "Br65–H66": 1.52, "Sb55–Ga40": 2.65, "Sb55–Ga49": 2.69}, "other_bonds_since_the_reactants": "Ga53–Br61 formed, and Ga49–Br61 parted"}, {"state": "the saddle", "is": "a saddle", "energy_eV": 0.11, "lengths_Å": {"Ga49–Br65": 2.54, "Sb55–H66": 2.05, "Br65–H66": 1.7, "Sb55–Ga40": 2.72, "Sb55–Ga49": 3.14}, "angles_deg": {"H66–Br65–Ga49": 65, "Sb55–Ga49–Br65": 81, "Br65–H66–Sb55": 163, "Ga40–Sb55–H66": 156, "Ga49–Sb55–H66": 50}, "imaginary_wavenumber_per_cm": 330, "stiff_vibrations_per_cm": [1616, 1964], "bonded_neighbours_Å": {"Ga40": "Sb44 2.62, Sb46 2.64, Sb34 2.64, Sb55 2.72", "Ga49": "Br65 2.54, Sb59 2.55, Sb43 2.59, Sb55 3.14", "Sb55": "H62 1.71, H64 1.76, H66 2.05, Ga40 2.72, Ga49 3.14", "Br65": "H66 1.70, Ga49 2.54", "H66": "Br65 1.70, Sb55 2.05"}, "bader_charges_e": {"Ga40": 0.33, "Ga49": 0.5, "Sb55": 0.48, "Br65": -0.33, "H66": 0.09}, "gap_eV": {"r²SCAN+rVV10": 1.29, "HSE06-D3(BJ)": 1.62}, "dipole_e_Å": -0.35, "other_bonds_since_the_reactants": "Ga53–Br61 formed, and Ga49–Br61 parted"}, {"state": "the path's end", "is": "a minimum", "energy_eV": -0.19, "lengths_Å": {"Ga49–Br65": 2.32, "Sb55–H66": 1.71, "Br65–H66": 2.81, "Sb55–Ga40": 2.78, "Sb55–Ga49": 3.57}, "stiff_vibrations_per_cm": [1722, 1894, 2003], "bonded_neighbours_Å": {"Ga40": "Sb44 2.60, Sb34 2.63, Sb46 2.63, Sb55 2.78", "Ga49": "Br65 2.32, Sb59 2.57, Sb43 2.61", "Sb55": "H62 1.70, H66 1.71, H64 1.74, Ga40 2.78", "Br65": "Ga49 2.32", "H66": "Sb55 1.71"}, "bader_charges_e": {"Ga40": 0.33, "Ga49": 0.6, "Sb55": 0.83, "Br65": -0.51, "H66": -0.22}, "gap_eV": {"r²SCAN+rVV10": 1.29, "HSE06-D3(BJ)": 1.62}, "dipole_e_Å": -0.45, "other_bonds_since_the_reactants": "Ga53–Br61 formed, and Ga49–Br61 parted"}, {"state": "the surface after the step", "is": "a minimum", "lengths_Å": {"Ga49–Br65": 2.3}, "bonded_neighbours_Å": {"Ga40": "Sb44 2.59, Sb46 2.59, Sb34 2.61", "Ga49": "Br65 2.30, Sb59 2.57, Sb43 2.62", "Br65": "Ga49 2.30"}, "bader_charges_e": {"Ga40": 0.34, "Ga49": 0.61, "Br65": -0.5}, "gap_eV": {"r²SCAN+rVV10": 1.26, "HSE06-D3(BJ)": 1.61}, "band_edges_from_the_vacuum_eV": {"r²SCAN+rVV10": {"highest_filled": -5.75, "lowest_empty": -4.5}, "HSE06-D3(BJ)": {"highest_filled": -5.93, "lowest_empty": -4.31}}, "dipole_e_Å": -0.6, "other_bonds_since_the_reactants": "Ga53–Br61 formed, and Ga49–Br61 parted"}, {"state": "the leaving gas", "is": "a molecule of SbH₃", "lengths_Å": {"Sb55–H66": 1.72}, "stiff_vibrations_per_cm": [1963, 1963, 1964], "bonded_neighbours_Å": {"Sb55": "H62 1.72, H66 1.72, H64 1.72", "H66": "Sb55 1.72"}, "bader_charges_e": {"Sb55": 0.87, "H66": -0.29}, "homo_lumo_gap_eV": {"r²SCAN+rVV10": 6.02, "HSE06-D3(BJ)": 6.42}}]}, "structures": {"about": "Positions in Å of the reacting groups and the atoms that hold them, with the vacuum along +z. The minima and saddles are r²SCAN+rVV10's. The slab is periodic in its plane, so two bonded atoms may be printed a cell apart.", "the path's start": "Sb34 6.48 4.54 10.55; Ga40 6.46 6.29 12.53; Sb43 4.30 1.42 12.72; Sb44 4.21 7.62 12.66; Sb46 8.72 7.59 12.73; Ga49 3.99 3.12 14.68; Ga51 9.19 2.90 14.86; Sb55 6.12 4.77 14.66; Sb59 2.12 4.83 15.25; H62 6.18 5.71 16.09; H64 7.73 4.12 14.89; Br65 4.68 1.79 16.90; H66 6.19 1.80 16.73", "the saddle": "Sb34 6.48 4.53 10.55; Ga40 6.43 6.18 12.60; Sb43 4.31 1.39 12.66; Sb44 4.24 7.61 12.69; Sb46 8.68 7.55 12.76; Ga49 3.62 2.94 14.62; Ga51 9.32 2.88 14.94; Sb55 6.24 4.65 14.85; Sb59 2.14 4.93 15.22; H62 6.24 5.84 16.08; H64 7.96 4.32 15.01; Br65 4.59 1.91 16.73; H66 5.57 3.09 16.00", "the path's end": "Sb34 6.47 4.50 10.54; Ga40 6.42 6.32 12.44; Sb43 4.31 1.43 12.72; Sb44 4.19 7.65 12.70; Sb46 8.71 7.57 12.76; Ga49 3.61 2.75 14.86; Ga51 9.41 2.83 14.95; Sb55 6.45 4.92 14.84; Sb59 2.22 4.87 15.24; H62 6.20 5.84 16.26; H64 8.13 4.60 15.12; Br65 4.23 1.59 16.78; H66 5.91 3.41 15.46"}, "notes_on_the_results": {"doubts": ["By the path's start Br61 has already moved by over 1 Å, with Ga53–Br61 formed, and Ga49–Br61 parted. No saddle was located for that, and one may lie higher.", "In the adsorbed complex, from which the barrier counts, the gas is bonded to Ga52 and not to the reacting site. It binds there by 0.53 eV in r²SCAN+rVV10, so much of that value may be its release, and not the reaction's own barrier."]}, "run_times": ["search for the lowest product with the learned potential PET-MAD and D3(BJ), 3 runs (62 to 66 atoms): 117 to 180 s each on 16 vCPUs (AMD EPYC).", "r²SCAN+rVV10 relaxation in VASP, with the learned potential PET-MAD choosing the steps, 14 runs (60 to 66 atoms): 558 to 1,841 s each on 32 vCPUs (AMD EPYC, Intel Xeon).", "r²SCAN+rVV10 single point in VASP, after a rough start in RPBE, 17 runs (60 to 66 atoms): 1,400 to 2,855 s each on 32 vCPUs (AMD EPYC, Intel Xeon).", "r²SCAN+rVV10 relaxation of a molecule in VASP, with the learned potential PET-MAD choosing the steps, 3 runs (2 to 4 atoms): 61 to 347 s each on 8 vCPUs (AMD EPYC, Intel Xeon).", "r²SCAN+rVV10 single point of a molecule in VASP, after a rough start in RPBE, 3 runs (2 to 4 atoms): 95 to 150 s each on 8 vCPUs (AMD EPYC).", "relaxations with the learned potential PET-MAD and D3(BJ), 2 runs (62 to 64 atoms): 71 to 87 s each on 8 vCPUs (AMD EPYC, Intel Xeon).", "search for the step's paths with the learned potential PET-MAD and D3(BJ) (66 atoms): 2,587 s on 16 vCPUs (AMD EPYC).", "starts for a second search with the learned potential PET-MAD and D3(BJ) (66 atoms): 170 s on 8 vCPUs (AMD EPYC).", "searches for saddles and their ends with a learned potential, and not DFT (66 atoms): 47 s on one shared H100.", "single points on a second search's paths with the learned potential PET-MAD and D3(BJ) (66 atoms): 73 s on 4 vCPUs (AMD EPYC).", "r²SCAN+rVV10 search for saddles and their ends in VASP, with the learned potential PET-MAD choosing the steps (66 atoms): 19,062 s on 32 vCPUs (Intel Xeon).", "first guesses at the step's saddles with the learned potential PET-MAD and D3(BJ) (66 atoms): 168 s on 16 vCPUs (AMD EPYC).", "relaxations with a learned potential, and not DFT (62 atoms): 15 s on one shared H100.", "checks of the proposed structures with the learned potential PET-MAD and D3(BJ) (66 atoms): 29 s on 8 vCPUs (AMD EPYC).", "rev-vdW-DF2 single point in VASP, after a rough start in RPBE, 6 runs (62 to 66 atoms): 888 to 1,165 s each on 32 vCPUs (Intel Xeon).", "RPBE single point in VASP, after a rough start in RPBE, 6 runs (62 to 66 atoms): 746 to 1,225 s each on 32 vCPUs (AMD EPYC, Intel Xeon).", "HSE06-D3(BJ) single point in VASP, after a rough start in RPBE, 6 runs (62 to 66 atoms): 9,876 to 15,571 s each on 32 vCPUs (AMD EPYC, Intel Xeon).", "rev-vdW-DF2 single point of a molecule in VASP, after a rough start in RPBE, 2 runs (2 to 4 atoms): 32 to 76 s each on 8 vCPUs (AMD EPYC).", "RPBE single point of a molecule in VASP, after a rough start in RPBE, 2 runs (2 to 4 atoms): 15 to 56 s each on 8 vCPUs (AMD EPYC).", "HSE06-D3(BJ) single point of a molecule in VASP, after a rough start in RPBE, 2 runs (2 to 4 atoms): 23 to 69 s each on 8 vCPUs (AMD EPYC).", "r²SCAN+rVV10 force constants by finite differences in VASP, 5 runs (62 to 66 atoms): 11,945 to 29,530 s each on 32 vCPUs (AMD EPYC, Intel Xeon).", "r²SCAN+rVV10 force constants by finite differences in VASP, 2 runs (2 to 4 atoms): 238 to 839 s each on 8 vCPUs (AMD EPYC)."]}